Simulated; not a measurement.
{"fragment": "SiBr3", "formula": "SiBr3", "face": "C54-TiSi₂(131)", "about": "Part of a network of reactions for the thermal atomic layer deposition of TiSi2 on itself. The slab was cut from the crystal at rev-vdW-DF2's lattice (a = 4.805, b = 8.267, c = 8.541 Å), and is 7.5 Å thick, with its lowest 50% of atoms held and Si and Ti outermost. In rev-vdW-DF2 its surface energy is 10% above that of the lowest face that was tried, (111), at chemical potentials midway between those of the film's equilibria with its two neighbouring solids. In rev-vdW-DF2's tests of this slab with Cl, CO and an adatom, a finer k-mesh than the energies' moved an energy of adsorption by up to 0.01 eV (0.8%), a wider cell (where the site was the same) by 0.008 eV (0.5%), and more held layers by 0.01 eV (0.7%), where the percentages are of those energies' mean size. By rev-vdW-DF2's static energies this ending would take up more Si even at the film's Si-poor limit, so a lone fragment here binds to a face that would probably be partly covered. The film is taken to be this form of the crystal, though it may grow in another, or be amorphous.", "method": "Plane-wave PAW DFT. rev-vdW-DF2 made the structures and vibrations, from starts that learned potentials proposed, and r²SCAN+rVV10, optB88-vdW and RPBE are single points on those structures. optB88-vdW is close kin to rev-vdW-DF2, so their agreement shows little, and RPBE has no dispersion, so it binds large fragments too weakly. A star marks what is adsorbed. Each fragment is alone in its cell on a clean face, where a film that grows is crowded and rough. Energies are electronic, with no zero-point energy unless they say so. The slab is Ti24Si48, with its lowest 36 atoms held, in a cell of 1.11 nm² by 25 Å, with a dipole correction. Its k-mesh is 2×2 shifted for structures and 3×3 shifted for energies, which are extrapolated from a Gaussian smearing of 0.2 eV. Each energy had a search for lower electronic states. rev-vdW-DF2's also tested for a magnet, and the other methods have spin only where it found one. Free molecules and solids were relaxed in rev-vdW-DF2 too, in cells and meshes of their own, and each method has one cutoff for them and the slab. Atoms count as bonded within 1.22 times the sum of their covalent radii plus 0.1 Å, and hollows of different stacking aren't told apart. Wavenumbers are with the slab held still, so by the reduced mass the stretch of a bond to one of its atoms is too low, by up to about half where that atom is much the lighter.", "search": "The learned potential PET-MAD relaxed 112 starts, which were made by docking it at random sites. It then tried 64 changes to the lowest. Another learned potential relaxed 144 more starts. DFT relaxed 5 of the proposed structures.", "known_errors": ["Against 9 binding energies of H, O and small molecules on Ru, Rh and Ir, derived from measurements, the mean absolute error was 0.33 eV (29% of the mean size) in rev-vdW-DF2, 0.49 (43%) in r²SCAN+rVV10, 0.33 (29%) in optB88-vdW and 0.29 (25%) in RPBE. In rev-vdW-DF2, all of them were too strong. RPBE's error is mostly that of NH₃ and two alkanes, which it binds too weakly or not at all. In rev-vdW-DF2, 7 differences between them of over 0.2 eV (0.61 on average) were 25% off, and 100% had the right sign. So rev-vdW-DF2 missed our pass mark (0.2 eV and 25%, with differences under 50% off and 85% right in sign). Trends between faces are barely tested. No measured case had a halogen, a precursor or a large ligand, or was on Mo or a compound.", "A random 75 early fragments were searched again, about three times as hard and from another seed. In rev-vdW-DF2 that found a state over 0.1 eV lower (3% of a mean formation energy) in 6 of them, by at most 0.8 eV. The larger ones among them had had about 50 to 65 starts on PET-MAD, where later ones have 112."], "first_starts_that_became_something_else_on_PET-MAD": {"SiBr* + 2 Br*": 47, "SiBr2* + Br*": 25, "3 Br* + Si*": 10}, "formation_energy_eV": {"reaction": "3 HBr(g) + SiH4(g) → SiBr3* + 3.5 H2(g)", "rev-vdW-DF2": -4.73, "r²SCAN+rVV10": -4.74, "optB88-vdW": -4.8, "RPBE": -3.31, "range": "1.49 eV, 34% of their mean size (0.07 eV without RPBE)", "signs": "agree"}, "in_rev-vdW-DF2": {"bonded": "Br to 1 Ti (×2); Si to 1 Si and 2 Ti", "bonds_to_the_slab_Å": {"Br1–Ti(s)": [2.65], "Si2–Ti(s)": [2.54, 3.06], "Si2–Si(s)": [2.83], "Br3–Ti(s)": [2.53]}, "own_bonds_Å": {"Br1–Si2": 2.54, "Si2–Br3": 2.62, "Si2–Br4": 2.26}, "bader_charge_e": -0.8, "bader_charges_e": {"Br1": -0.55, "Si2": 0.89, "Br3": -0.53, "Br4": -0.62}, "work_function_eV": {"clean": 4.38, "with_it": 4.86}, "d_band_centre_of_the_bonded_atoms_when_clean_eV": 1.04, "largest_move_of_a_slab_atom_Å": 0.15, "wavenumbers_cm-1": "34 39 46 62 81 95 115 117 135 189 228 398", "poses_and_their_eV_above_it_on_the_structures_mesh": [["Br to 1 Ti (×2); Si to 1 Si and 2 Ti", 0.0], ["Si to 1 Si and 2 Ti; Br to 1 Ti (×2)", 0.0], ["Br to 1 Ti (×2); Si to 1 Ti", 0.63], ["Si to 1 Si; Br to 1 Ti (×2)", 0.84]], "structure_Å": "Br1 0.00 0.00 2.40; Si2 2.45 0.14 1.76; Br3 2.44 2.64 2.55; Br4 3.33 -0.68 3.68; Ti(s) -1.07 -0.54 0.04; Ti(s) 3.42 -0.27 -0.55; Ti(s) 2.55 2.66 0.03; Si(s) 1.39 -1.72 -0.09"}, "doubts": ["Some of these results are doubtful; see the notes after them."], "notes_on_the_results": {"doubts": ["In DFT 1 of its 5 starts didn't stay whole, and the lowest of those became SiBr* + 2 Br*, so this minimum may be a high and short-lived one, whose energy is no guide to how strongly the face binds it."]}, "run_times": ["a search for a fragment's poses with the learned potential PET-MAD (76 atoms): 557 s on 16 vCPUs (AMD EPYC).", "relaxations with a learned potential, and not DFT (76 atoms): 10 s on one shared H100.", "rev-vdW-DF2 relaxation of a slab, 6 runs (72 to 76 atoms): 31 to 310 s each on 16 vCPUs (AMD EPYC, Intel Xeon).", "rev-vdW-DF2 single point on a slab, with a search for lower electronic states, 3 runs (72 to 76 atoms): 14 to 344 s each on 16 vCPUs (AMD EPYC).", "r²SCAN+rVV10 single point on a slab, with a search for lower electronic states, 2 runs (72 to 76 atoms): 72 to 104 s each on 16 vCPUs (AMD EPYC).", "optB88-vdW single point on a slab, with a search for lower electronic states, 2 runs (72 to 76 atoms): 31 to 33 s each on 16 vCPUs (AMD EPYC).", "RPBE single point on a slab, with a search for lower electronic states, 2 runs (72 to 76 atoms): 40 to 116 s each on 16 vCPUs (Intel Xeon).", "rev-vdW-DF2 force constants of an adsorbate by finite differences in the DFT code (76 atoms): 207 s on 16 vCPUs (AMD EPYC)."]}